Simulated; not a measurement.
{"formula": "CdSeO4·H2O", "space_group": "P2_1/c", "property": "lattice thermal conductivity", "of": {"temperature_K": 600}, "method": {"name": "the phonons' Boltzmann equation with three-phonon, four-phonon and isotope scattering, and wave-like tunnelling between branches, on forces from r²SCAN", "program": "The DFT code, phono3py 4.13 and FourPhonon 1.3, with our own scripts for the force constants", "known_error": "In our tests near 300 K, some in PBEsol, crystals that were too anharmonic for this method or had imaginary modes came out at 0.3 to 4 times the measured value."}, "notes": ["Wavevectors q are in the reciprocal axes of the conventional cell.", "The remaining notes are on the crystal's structure and ground state.", "The gap in r²SCAN is typically 20 to 30% too narrow, by our tests."], "caution": "Some of these results are doubtful; see the notes after them.", "structure": {"cell": {"a": 7.69, "b": 7.693, "c": 8.229, "beta": 120.88}, "sites": [["Cd", "4e", 0.208, 0.237, 0.2586], ["H", "4e", 0.1998, -0.0119, 0.5156], ["H", "4e", 0.4159, 0.0703, 0.6157], ["Se", "4e", 0.2627, 0.6161, 0.5174], ["O", "4e", 0.1092, 0.7246, 1.0012], ["O", "4e", 0.1174, 0.0105, 0.8358], ["O", "4e", 0.2704, 0.101, 0.5406], ["O", "4e", 0.343, 0.5065, 0.7169], ["O", "4e", 0.4576, 0.6958, 0.5142]], "relaxed_in": "r²SCAN", "starting_structure": "a measured one from the Crystallography Open Database"}, "values": {"conductivity_W_per_m_K": null}, "ground_state": {"method": "r²SCAN", "program": "dft", "energy_above_hull_meV_per_atom": 0, "magnetic_order": "none"}, "notes_on_the_results": {"notes": ["The conductivity isn't settled, since the calculation gives its phonons a mean width of 12.6% of their frequencies, which is too wide for the method, whose limit is 8%. That width may be the method's error, since the crystal has stiff bonds, with phonons up to 3352 cm⁻¹, and where such bonds swing, as in a molecular ion, this method can overstate four-phonon scattering. Without four-phonon scattering, whose calculated rates are unsure once they are so high, the mean width would be 5.1%. The fitted force constants give no imaginary phonon.", "The solution itself came to 1.20 W/(m K), as a mean over directions. That and the figures below may be far off, and count as no values. In our tests, crystals that were too anharmonic mostly came out at 0.4 to 0.9 times their measured conductivities, but CuI at 4 times. The force constants were fitted to the forces in 70 randomly displaced supercells, with Born charges found by perturbation theory with r²SCAN.", "By direction, the solution came to 1.20 W/(m K) along a, 1.31 along b and 0.80 along c, and its principal values are 0.78, 1.31 and 1.51. The lowest lies 10° from c.", "The heat capacity is 2.89 MJ/(m³ K). In displacements as large as classical thermal motion's, the cubic forces are 25% of the harmonic ones. The strongest bonds set that figure, which says little of a loosely held atom. Over all the modes, most of which carry little heat, the phonons' widths are on average 12.6% of their frequencies, and would be 5.1% without four-phonon scattering. Four-phonon collisions make 27% of the scattering of those that carry the heat.", "Half of the heat is carried by phonons below 36 cm⁻¹, and nine tenths below 95, in a spectrum that reaches 3352 and whose widest gap runs from 1660 to 3261. Half is carried by free paths of over 7.7 nm, in modes that hold 0.48% of the heat capacity. Half is carried by phonons that are faster than 1.8 km/s, and half by those that live longer than 3.7 ps. These medians follow whichever modes still carry the heat, so more scattering can raise them.", "By frequency, in steps of 20 cm⁻¹ from zero, the shares of the heat are 9, 52, 18, 9, 4, 1, 1, 1, 1 and 1%, with 5% above 200. By branch, counted from the lowest at each wavevector, the first 6 carry 24, 33, 18, 2, 2 and 2%, and the other 102 together 20%.", "These are the 8 modes with the largest shares of the heat on this mesh of 125 wavevectors, each with its number of equivalent wavevectors, its frequency, speed and lifetime, and their joint share: branch 2 at q = (1/5, 1/5, −1/5), ×4, 31 cm⁻¹, 3.1 km/s, 5.5 ps, 5.3%; branch 2 at q = (0, 1/5, 1/5), ×4, 30 cm⁻¹, 2.8 km/s, 5.1 ps, 4.0%; branch 2 at q = (0, 1/5, 0), ×2, 22 cm⁻¹, 2.4 km/s, 12 ps, 3.9%; branch 3 at q = (0, 0, 1/5), ×2, 36 cm⁻¹, 3.9 km/s, 4.2 ps, 3.8%; branch 2 at q = (0, 0, 1/5), ×2, 23 cm⁻¹, 2.4 km/s, 10 ps, 3.5%; branch 3 at q = (1/5, 0, −1/5), ×2, 27 cm⁻¹, 3.4 km/s, 4.8 ps, 3.2%; branch 3 at q = (0, 1/5, 0), ×2, 34 cm⁻¹, 3.4 km/s, 4.6 ps, 3.0%; branch 2 at q = (1/5, 0, 0), ×2, 17 cm⁻¹, 1.8 km/s, 13 ps, 2.5%. The modes nearest Γ also stand for the longer waves that the mesh misses, so their shares, and those of the lowest frequencies, depend on the mesh. The four-phonon rates are sampled at random, so the lifetime and share of a mode that is scattered mostly that way can be far off.", "It would be 19% higher without four-phonon scattering, the same with one isotope of each element, and the same by relaxation times. Tunnelling between modes gives 59% of it, or 0.71 W/(m K), which is left out of the shares of the heat above. Our own correction for the longest sound waves, which phono3py's mesh samples poorly, gives 8% of the conductivity. In grains of 100 nm, whose walls scatter every phonon, it is 1.15 W/(m K), or 96% as much. That includes 0.71 W/(m K) of tunnelling, which was calculated again with the walls' scattering added to the modes' widths. Of the heat in those grains, tunnelling aside, half is carried below 36 cm⁻¹ and nine tenths below 114, and the lowest three branches carry 71%. With tunnelling, the conductivity within such a grain is 1.15 W/(m K) along a, 1.26 along b and 0.76 along c. Tunnelling isn't calculated again for the mean values without four-phonon scattering and with one isotope of each element, but is held at 0.71 W/(m K).", "By the fitted force constants, the lowest optical mode at Γ is 53 cm⁻¹, with 92% of its kinetic energy on Cd; and the lowest mode of the waves that double the cell, at q = (1/2, 0, 0), is 27 cm⁻¹, moving the atoms mostly along b, with 49% of its kinetic energy on Cd, 26% on Se and 24% on O. Under 40 cm⁻¹ the fit can be off by tens of cm⁻¹, and can hide a weak instability. A mode can be low because its atoms are heavy, so these shares needn't show which atom is held most loosely.", "At 600 K its phonons are strongly damped. Heat then also shifts their frequencies, which is left out, and can change the value by a third or more. The widths and the four-phonon share may be too high, and the conductivity too low, since the crystal has stiff bonds, with phonons up to 3352 cm⁻¹, and where such bonds swing, as in a molecular ion, this method can overstate four-phonon scattering. Hydrogen's zero-point motion is large, and its effect on the force constants is left out. In our test, r²SCAN gave LiH 1.5 times its measured conductivity, and NaH 3 times a pressed pellet's.", "A separate calculation of its harmonic spectrum, by frozen waves, found no imaginary mode at its own wavevectors."]}, "run_times": {"this_property": ["Drawing of randomly displaced supercells: 4 s on 4 vCPUs (Intel Xeon).", "r²SCAN single point, 74 runs: from 11 s (108 atoms, 4 k-points) to 94 s (180 atoms, 6 k-points) on 16 vCPUs, summing to 42 min.", "r²SCAN DFPT permittivity and Born charges with their ground state (36 atoms, 3×3×3 k-mesh, further k-points of its own for the field's response): 65 s on 16 vCPUs (Intel Xeon).", "phono3py and FourPhonon, phonon Boltzmann transport with three-phonon scattering and randomly sampled four-phonon processes, after a fit of force constants to given forces (36 atoms, 125 three-phonon q-points): 13 min on 16 vCPUs (AMD EPYC).", "Together these used 15 vCPU-hours."]}}